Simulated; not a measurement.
{"formula": "Ca3In3SnBi2", "space_group": "P-62m", "property": "plasma frequency and Fermi velocity", "method": {"name": "r²SCAN+rVV10", "program": "The DFT code and BoltzTraP2 26.3.1", "known_error": "In our tests on 28 metals, its plasma frequencies missed the measured ones by 13% in the median and were mostly too high, most of all in the magnets Fe and FeSn, at 1.7 and 2.6 times the measured."}, "notes": ["BoltzTraP2 interpolated the bands from 80 irreducible k-points. The sums over the Fermi surface are at 300 K, without spin–orbit coupling. The plasma frequency is Drude's, unscreened. All electrons are taken to have one mean free path λ, which isn't calculated. Correlations that make electrons heavier are left out."], "values": {"plasma_frequency_eV": 4.01, "rms_fermi_velocity_1e5_m_per_s": 6.49, "resistivity_times_mean_free_path_1e-16_ohm_m2": 21.4, "lowest_plasma_frequency_eV": 3.08, "highest_plasma_frequency_eV": 4.4, "resistivity_times_mean_free_path_along_best_axis_1e-16_ohm_m2": 17.9, "resistivity_times_mean_free_path_along_worst_axis_1e-16_ohm_m2": 35.7}, "structure": {"cell": {"a": 8.259, "c": 4.524}, "sites": [["Ca", "3f", 0.3976, 0, 0], ["In", "3g", 0.7535, 0, 0.5], ["Sn", "1a", 0, 0, 0], ["Bi", "2d", "1/3", "2/3", 0.5]], "relaxed_in": "r²SCAN+rVV10", "starting_structure": "a calculated one from the Alexandria database"}, "ground_state": {"method": "r²SCAN+rVV10", "program": "dft", "energy_above_hull_meV_per_atom": 101, "magnetic_order": "none"}, "notes_on_the_results": {"notes": ["The plasma frequency is 4.40 eV in the ab plane and 3.08 along c, with a root mean square of 4.01. On their own k-mesh, these sums have 0.43 states per eV and atom at the Fermi level.", "The resistivity times λ is 17.9 × 10⁻¹⁶ Ω m² in the ab plane and 35.7 along c, with a harmonic mean of 21.4."]}, "run_times": {"this_property": ["r²SCAN+rVV10 single point with band energies, 3 runs (9 atoms, 225 k-points): from 6 s (bands at 42 k-points) to 27 s (bands at 320 k-points) on 16 vCPUs (AMD EPYC), summing to 42 s.", "BoltzTraP2, band interpolation and Boltzmann transport, 2 runs (9 atoms, 4 bands): 4 s (42 irreducible k-points) and 5 s (80 irreducible k-points) on 4 vCPUs (AMD EPYC).", "Together these used 12 vCPU-minutes."]}}